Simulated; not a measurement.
{"formula": "Sc3AlO", "space_group": "Cmmm", "property": "orbital make-up of the electronic states", "method": {"name": "r²SCAN, with Löwdin's projections of the states", "program": "our DFT code", "known_error": "In our tests on 61 crystals, our DFT code and VASP agreed within 0.05 eV on a centre and 1 point on a share nine times in ten, but another choice of orbitals often changes a share by 10 to 60% of itself, and typically moves a centre by 0.1 eV, or by 0.3 for an early metal's d and 0.7 for a metal's p."}, "notes": ["Our DFT code projects the states on free atoms' orbitals, made orthogonal by Löwdin's method, and our own script averages over energy, so counts and shares are approximate.", "A shell's centre is the mean energy of the middle 80% of its filled states, over all its element's atoms, and its marks are the means around their 10% and 90% points. Its count includes its share of the bonds, so a formally empty shell has one too.", "What a shell has below the lowest energy that is counted, as in the 2s bands of N, O and F, is left out, so its count can be short.", "Energies are from the Fermi level, and states are counted down to −12 eV. A shell may have gaps between its marks, so its centre is a mean and needn't be a level. Weight in a distant band can pull a mark far out, and the centre too.", "Densities of states are of both spins, and are converged to about 5%, except beside narrow peaks and in dips. Those at the Fermi level are averaged over about 0.1 eV, so beside a steep edge they take in its tail.", "The rest of the states lies in shells that aren't named, such as most elements' outer s, or in no orbital, as between the atoms. Most metals' empty p shells aren't projected on, so their neighbours' counts and shares take in part of that weight.", "The d shell of Sc is wide enough to take in part of the neighbours' states, so its weight in the filled states and at the Fermi level can be too high."], "values": {"filled_shells": {"Sc 3d": {"electrons_per_atom": 1.8, "centre_eV": -1.95, "lower_mark_eV": -6.7, "upper_mark_eV": -0.3}, "Al 3p": {"electrons_per_atom": 2.7, "centre_eV": -2.17, "lower_mark_eV": -4.1, "upper_mark_eV": -1.0}, "O 2p": {"electrons_per_atom": 4.9, "centre_eV": -7.0, "lower_mark_eV": -7.6, "upper_mark_eV": -6.2}}, "states_at_the_fermi_level_per_eV_per_atom": 0.49, "mean_states_per_eV_per_atom_in_ranges_from_the_fermi_level": {"−1.5 to 0 eV": 0.52, "−0.3 to 0 eV": 0.39, "0 to 0.3 eV": 0.59, "0 to 1.5 eV": 0.88}, "shares_at_the_fermi_level_percent": {"Sc 3d": 87, "Al 3p": 4, "O 2p": 1, "the rest": 9}, "states_at_the_fermi_level_per_eV_per_atom_of_its_element": {"Sc 3d": 0.71, "Al 3p": 0.09, "O 2p": 0.029}}, "structure": {"cell": {"a": 6.167, "b": 12.864, "c": 4.278}, "sites": [["Sc", "4e", 0.25, 0.25, 0], ["Sc", "4g", 0.2481, 0, 0], ["Sc", "4j", 0, 0.1306, 0.5], ["Al", "4j", 0, 0.3725, 0.5], ["O", "4i", 0, 0.1276, 0]], "relaxed_in": "r²SCAN", "starting_structure": "a calculated one from the Alexandria database"}, "ground_state": {"method": "r²SCAN", "program": "our DFT code", "energy_above_hull_meV_per_atom": 45, "magnetic_order": "none"}, "notes_on_the_results": {"notes": ["Within 1.5 eV of the Fermi level the density of states, per eV and atom and averaged over about 0.1 eV, is highest (1.19) at +1.05 eV. Within 1.5 eV of the Fermi level it is lowest (0.37) at −0.20 eV.", "The remaining notes are on the crystal's structure and ground state.", "The crystal lies 45 meV per atom above another structure of this formula, one from OQMD in space group Pm-3m."]}, "run_times": {"this_property": ["Our DFT code, r²SCAN single point with density of states, 2 runs (10 atoms, 2,160-point k-mesh for the density of states, spin-polarised): 51 s (392 k-points) and 2.1 min (1,300 k-points) on 16 vCPUs (AMD EPYC)."]}}